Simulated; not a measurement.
{"formula": "EuB6", "space_group": "Pm-3m", "property": "relaxed structure and ground state", "method": {"name": "r²SCAN+D3", "program": "dft", "in_general": "The crystal is relaxed with density functional theory in a plane-wave PAW code, using r²SCAN+D3, with spin. That is r²SCAN, a meta-GGA functional, with the D3(BJ) correction for dispersion forces. DFT starts from a learned potential's guess (PET-MAD or PET-OMat) where that lies near the starting structure, and from the starting structure too where the guess goes far. A few collinear magnetic orders are tried wherever a moment survives, and the relaxation keeps the starting symmetry unless such an order lowers it. All this is at 0 K, for perfectly ordered crystals, without zero-point energy, spin–orbit coupling or a Hubbard U. D3 adds an attraction between pairs of atoms, whose strength goes by their elements and their numbers of neighbours. It is used with Becke–Johnson damping and without its three-body term. D4 has one, but its pair terms differ too, since they depend on charges and have other fitted numbers. In the binding between layers, chains or molecules, that difference outweighed the triples in about half of 38 crystals that we compared. For some elements the pairs' strength can change abruptly with the number of neighbours, which put steps of up to 75 meV per atom in the energies of their measured crystals as we scaled the cells. Such steps turned up with Cr, Mn, Fe, Co, Ni, Ge, Mo, Tc, Ru, Pd, In, Sn, W, Re, Tl and Pb, though seldom with some of them.", "caveats": ["r²SCAN puts Eu's filled 4f levels too high, which narrows the gap of a compound of divalent Eu or closes it, and its volume can be 5% too small. It also binds trivalent Eu too weakly, by about 0.6 eV for each Eu atom beyond its usual error, in our test against measurement."]}, "notes": ["r²SCAN puts Eu's filled 4f levels too high, which narrows the gap of a compound of divalent Eu or closes it, and its volume can be 5% too small. It also binds trivalent Eu too weakly, by about 0.6 eV for each Eu atom beyond its usual error, in our test against measurement."], "caution": "Some of these results are doubtful; see the notes after them.", "structure": {"cell": {"a": 4.137}, "sites": [["Eu", "1a", 0, 0, 0], ["B", "6f", 0.2013, 0.5, 0.5]], "relaxed_in": "r²SCAN+D3", "starting_structure": "a measured one from the Crystallography Open Database", "before_relaxation": {"space_group": "Pm-3m", "cell": {"a": 4.19}, "sites": [["Eu", "1a", 0, 0, 0], ["B", "6f", 0.2043, 0.5, 0.5]]}}, "values": {"volume_Å3_per_atom": 10.11, "density_g_per_cm3": 5.09, "formation_energy_eV_per_atom": -0.558, "band_gap_eV": 0.0, "magnetic_order": "ferromagnetic", "net_spin_moment_μB_per_formula_unit": 6.84, "largest_atomic_spin_moment_μB": 6.72}, "measured": ["Measured at an unlisted temperature: a = 4.190 Å (Tarascon et al., Solid State Communications, 1981; COD 1008905). The relaxed volume is 3.8% smaller. In the measured cell, the relaxed fractional coordinates put every atom within 0.02 Å of its measured place."], "notes_on_the_results": {"notes": ["Relaxed EuB₆: space group Pm-3m, 7 atoms in the primitive cell, 10.11 Å³ per atom, 5.09 g/cm³", "Neighbours: Eu has 24 B at 3.04 Å. B has 5 B (1 at 1.67 and 4 at 1.75 Å) and 4 Eu at 3.04 Å.", "Formation energy: −0.558 eV per atom, from distorted bcc Eu (space group Cmme, antiferromagnetic in r²SCAN+D3) and α-rhombohedral B (space group R-3m).", "Magnetism: undecided, since the lowest states are too close to rank with confidence. One has opposed spins and no net moment, and the results here are for another, which is ferromagnetic, with a net moment of 6.84 μB per formula unit (μ₀M = 1.126 T). The moments within atomic spheres, whose radii are about 0.4 of each atom's shortest bond and so grow with it, are Eu 6.72 μB.", "This is the lowest state found from four collinear starts. On the structure relaxed from parallel spins, rougher runs with fewer k-points give the states these energies in meV per Eu, by the share of Eu–Eu pairs that are opposed: parallel, 0; 2/3 at 4.14 Å, +0.2; 1/3 at 4.14 Å, +2.4; all at 4.14 Å, +7.4. With the full k-points, and relaxed only where that promised a gain, the best other state lies 3.9 meV per Eu higher.", "Band gap (r²SCAN+D3): none, so it is a metal. Its electrons could fill whole bands, but these overlap the next by at least 0.81 eV. The density of states at the Fermi level, averaged over about 0.1 eV, is 0.26 per eV per atom. Its spin polarisation is 85%, in favour of the majority spin."]}, "run_times": {"this_calculation": ["r²SCAN+D3 single point, 7 runs (spin-polarised): from 2 s (7 atoms, 128 k-points) to 16 s (7 atoms, 1,372 k-points) on 4 vCPUs, summing to 67 s.", "r²SCAN+D3 single point (14 atoms, 686 k-points, spin-polarised): 20 s on 16 vCPUs (Intel Xeon).", "r²SCAN+D3 relaxation (7 atoms, 9×9×9 k-mesh, spin-polarised, 5 steps): 13 s on 4 vCPUs (AMD EPYC).", "r²SCAN+D3 single point with band energies (7 atoms, 1,372 k-points, bands at 118 k-points, spin-polarised): 9 s on 4 vCPUs (AMD EPYC).", "s-dftd3, D3 dispersion energies at several volumes (7 atoms): 1 s on 4 vCPUs (AMD EPYC).", "Together these used 11 vCPU-minutes."]}}